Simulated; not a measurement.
{"fragment": "CH3CHO", "formula": "C2H4O", "face": "Ir(211)", "about": "Part of a network of reactions for the thermal atomic layer deposition of Ir on itself. The slab was cut from the crystal at rev-vdW-DF2's lattice (a = 3.859 Å), and is 8.5 Å thick, with its lowest 50% of atoms held. It has (111) terraces three atoms wide, between (100) steps. In rev-vdW-DF2's tests of this slab with Cl, CO and an adatom, a finer k-mesh than the energies' moved an energy of adsorption by up to 0.008 eV (0.4%), a wider cell (where the site was the same) by 0.009 eV (0.5%), and more held layers by 0.02 eV (1.2%), where the percentages are of those energies' mean size.", "method": "Plane-wave PAW DFT. rev-vdW-DF2 made the structures and vibrations, from starts that learned potentials proposed, and r²SCAN+rVV10, optB88-vdW and RPBE are single points on those structures. optB88-vdW is close kin to rev-vdW-DF2, so their agreement shows little, and RPBE has no dispersion, so it binds large fragments too weakly. A star marks what is adsorbed. Each fragment is alone in its cell on a clean face, where a film that grows is crowded and rough. Energies are electronic, with no zero-point energy unless they say so. The slab is Ir72, with its lowest 36 atoms held, in a cell of 1.09 nm² by 25 Å, with a dipole correction. Its k-mesh is 2×2 shifted for structures and 3×3 shifted for energies, which are extrapolated from a Gaussian smearing of 0.2 eV. Each energy had a search for lower electronic states. rev-vdW-DF2's also tested for a magnet, and the other methods have spin only where it found one. Free molecules and solids were relaxed in rev-vdW-DF2 too, in cells and meshes of their own, and each method has one cutoff for them and the slab. Atoms count as bonded within 1.22 times the sum of their covalent radii plus 0.1 Å, and hollows of different stacking aren't told apart. Wavenumbers are with the slab held still, so by the reduced mass the stretch of a bond to one of its atoms is too low, by up to about half where that atom is much the lighter.", "search": "The learned potential PET-MAD relaxed 112 starts, which were made by docking it at random sites. It then tried 64 changes to the lowest. Another learned potential relaxed 144 more starts. DFT relaxed 4 of the proposed structures.", "known_errors": ["Against 9 binding energies of H, O and small molecules on Ru, Rh and Ir, derived from measurements, the mean absolute error was 0.33 eV (29% of the mean size) in rev-vdW-DF2, 0.49 (43%) in r²SCAN+rVV10, 0.33 (29%) in optB88-vdW and 0.29 (25%) in RPBE. In rev-vdW-DF2, all of them were too strong. RPBE's error is mostly that of NH₃ and two alkanes, which it binds too weakly or not at all. In rev-vdW-DF2, 7 differences between them of over 0.2 eV (0.61 on average) were 25% off, and 100% had the right sign. So rev-vdW-DF2 missed our pass mark (0.2 eV and 25%, with differences under 50% off and 85% right in sign). Trends between faces are barely tested. No measured case had a halogen, a precursor or a large ligand, or was on Mo or a compound.", "A random 75 early fragments were searched again, about three times as hard and from another seed. In rev-vdW-DF2 that found a state over 0.1 eV lower (3% of a mean formation energy) in 6 of them, by at most 0.8 eV. The larger ones among them had had about 50 to 65 starts on PET-MAD, where later ones have 112."], "first_starts_that_became_something_else_on_PET-MAD": {"CH3CO* + H*": 8}, "adsorption_energy_eV": {"reaction": "CH3CHO(g) → CH3CHO*", "rev-vdW-DF2": -1.67, "r²SCAN+rVV10": -1.92, "optB88-vdW": -1.65, "RPBE": -0.84, "range": "1.08 eV, 71% of their mean size (0.27 eV without RPBE)", "signs": "agree"}, "formation_energy_eV": {"reaction": "2 CH4(g) + H2O(g) → CH3CHO* + 3 H2(g)", "rev-vdW-DF2": 0.88, "r²SCAN+rVV10": 0.95, "optB88-vdW": 0.84, "RPBE": 1.86, "range": "1.02 eV, 90% of their mean size (0.11 eV without RPBE)", "signs": "agree"}, "desorption": {"about": "Whole, by detailed balance with an ideal gas, assuming that every collision sticks with no barrier, on 15 sites a nm². It may react sooner. The adsorbate's atoms vibrate harmonically on a rigid slab, with imaginary modes and those under 50 cm⁻¹ raised to that, which understates the entropy of what is loosely bound.", "°C": [200, 300, 400], "rev-vdW-DF2_zero_point_change_on_adsorbing_eV": 0.03, "free_energy_of_adsorption_at_10_Pa_eV": {"rev-vdW-DF2": [-0.34, -0.07, 0.2], "r²SCAN+rVV10": [-0.6, -0.33, -0.06], "optB88-vdW": [-0.32, -0.05, 0.21], "RPBE": [0.48, 0.75, 1.02]}, "log10_rate_constant_per_s": {"rev-vdW-DF2": [0.5, 3.4, 5.5], "r²SCAN+rVV10": [-2.3, 1.2, 3.5], "optB88-vdW": [0.7, 3.6, 5.6], "RPBE": [9.2, 10.7, 11.6], "range": [11.5, 9.5, 8.1], "range_without_RPBE": [3.0, 2.4, 2.1]}}, "in_rev-vdW-DF2": {"bonded": "C to 1 Ir; O to 1 Ir", "bonds_to_the_slab_Å": {"C5–Ir(s)": [2.11], "O7–Ir(s)": [1.96]}, "own_bonds_Å": {"C1–H2": 1.1, "C1–H3": 1.1, "C1–H4": 1.1, "C1–C5": 1.51, "C5–H6": 1.12, "C5–O7": 1.38}, "bader_charge_e": -0.36, "bader_charges_e": {"C1": 0.03, "H2": 0.02, "H3": 0.02, "H4": 0.03, "C5": 0.41, "H6": 0.05, "O7": -0.92}, "work_function_eV": {"clean": 5.53, "with_it": 5.26}, "d_band_centre_of_the_bonded_atoms_when_clean_eV": -1.9, "largest_move_of_a_slab_atom_Å": 0.07, "wavenumbers_cm-1": "72 108 173 208 224 370 402 567 735 878 1013 1060 1102 1233 1340 1409 1415 2774 2923 2991 3023", "poses_and_their_eV_above_it_on_the_structures_mesh": [["C to 1 Ir; O to 1 Ir", 0.0], ["C to 1 Ir; O to 1 Ir", 0.06], ["C to 1 Ir; O to 2 Ir", 0.17], ["C to 1 Ir; O to 2 Ir", 0.24]], "structure_Å": "C1 0.00 0.00 2.48; H2 -0.88 0.66 2.52; H3 0.40 -0.14 3.50; H4 0.78 0.48 1.86; C5 -0.37 -1.34 1.89; H6 -1.23 -1.84 2.42; O7 0.70 -2.21 1.83; Ir(s) -1.39 -1.37 0.04; Ir(s) 0.73 -3.07 0.07"}, "run_times": ["a search for a fragment's poses with the learned potential PET-MAD (79 atoms): 979 s on 16 vCPUs (Intel Xeon).", "relaxations with a learned potential, and not DFT (79 atoms): 27 s on one shared H100.", "rev-vdW-DF2 relaxation of a slab, 5 runs (72 to 79 atoms): 37 to 564 s each on 16 vCPUs (AMD EPYC, Intel Xeon).", "rev-vdW-DF2 single point on a slab, with a search for lower electronic states, 3 runs (72 to 79 atoms): 23 to 606 s each on 16 vCPUs (AMD EPYC).", "r²SCAN+rVV10 single point on a slab, with a search for lower electronic states, 2 runs (72 to 79 atoms): 120 to 203 s each on 16 vCPUs (AMD EPYC).", "optB88-vdW single point on a slab, with a search for lower electronic states, 2 runs (72 to 79 atoms): 48 to 60 s each on 16 vCPUs (AMD EPYC).", "RPBE single point on a slab, with a search for lower electronic states, 2 runs (72 to 79 atoms): 37 to 49 s each on 16 vCPUs (AMD EPYC).", "rev-vdW-DF2 force constants of an adsorbate by finite differences in the DFT code, 2 runs (79 atoms): 392 to 647 s each on 16 vCPUs (AMD EPYC)."]}